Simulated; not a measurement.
{"formula": "La10C4I15", "space_group": "P-1", "property": "orbital make-up of the electronic states", "method": {"name": "r²SCAN+rVV10, with Löwdin's projections of the states", "program": "our DFT code", "known_error": "In our tests on 61 crystals, our DFT code and VASP agreed within 0.05 eV on a centre and 1 point on a share nine times in ten, but another choice of orbitals often changes a share by 10 to 60% of itself, and typically moves a centre by 0.1 eV, or by 0.3 for an early metal's d and 0.7 for a metal's p."}, "notes": ["Our DFT code projects the states on free atoms' orbitals, made orthogonal by Löwdin's method, and our own script averages over energy, so counts and shares are approximate.", "A shell's centre is the mean energy of the middle 80% of its filled states, over all its element's atoms, and its marks are the means around their 10% and 90% points. Its count includes its share of the bonds, so a formally empty shell has one too.", "Energies are from the Fermi level, and states are counted down to −12 eV, or −17 for La 5d, C 2p and I 5p. A shell may have gaps between its marks, so its centre is a mean and needn't be a level. Weight in a distant band can pull a mark far out, and the centre too.", "Densities of states are of both spins, and are converged to about 5%, except beside narrow peaks and in dips. Those at the Fermi level are averaged over about 0.1 eV, so beside a steep edge they take in its tail.", "The rest of the states lies in shells that aren't named, such as most elements' outer s, or in no orbital, as between the atoms. Most metals' empty p shells aren't projected on, so their neighbours' counts and shares take in part of that weight.", "The d shell of La is wide enough to take in part of the neighbours' states, so its weight in the filled states and at the Fermi level can be too high.", "The f shell of La is empty in the free atom, so its count is mixed in from other states, and its weight in the filled states and at the Fermi level depends much on the projection.", "These states are calculated without spin–orbit coupling, which would split I 5p."], "values": {"filled_shells": {"La 5d": {"electrons_per_atom": 2.0, "centre_eV": null, "lower_mark_eV": null, "upper_mark_eV": -0.7}, "La 4f": {"electrons_per_atom": 0.2, "centre_eV": -3.01, "lower_mark_eV": -5.2, "upper_mark_eV": -0.8}, "C 2p": {"electrons_per_atom": 3.0, "centre_eV": null, "lower_mark_eV": null, "upper_mark_eV": -1.4}, "I 5p": {"electrons_per_atom": 5.2, "centre_eV": -4.33, "lower_mark_eV": -5.4, "upper_mark_eV": -3.4}}, "states_at_the_fermi_level_per_eV_per_atom": 0.19, "mean_states_per_eV_per_atom_in_ranges_from_the_fermi_level": {"−1.5 to 0 eV": 0.16, "−0.3 to 0 eV": 0.11, "0 to 0.3 eV": 0.25, "0 to 1.5 eV": 1.63}, "shares_at_the_fermi_level_percent": {"La 5d": 72, "La 4f": 12, "I 5p": 11, "C 2p": 1, "the rest": 5}, "states_at_the_fermi_level_per_eV_per_atom_of_its_element": {"La 5d": 0.39, "La 4f": 0.062, "C 2p": 0.008, "I 5p": 0.038}}, "structure": {"cell": {"a": 9.797, "b": 10.698, "c": 11.787, "alpha": 93.65, "beta": 114.47, "gamma": 109.3}, "sites": [["La", "2i", 0.2183, 0.612, 0.7389], ["La", "2i", 0.292, 0.9315, 0.9552], ["La", "2i", 0.3427, 0.249, 0.1665], ["La", "2i", 0.4013, 0.9613, 0.6551], ["La", "2i", 0.4702, 0.3143, 0.8938], ["C", "2i", 0.4522, 0.861, 0.8328], ["C", "2i", 0.4818, 0.7987, 0.937], ["I", "1a", 0, 0, 0], ["I", "2i", 0.0629, 0.3383, 0.2242], ["I", "2i", 0.1012, 0.688, 0.4607], ["I", "2i", 0.1421, 0.0533, 0.6998], ["I", "2i", 0.2009, 0.4049, 0.9363], ["I", "2i", 0.2795, 0.7626, 0.1797], ["I", "2i", 0.3559, 0.1306, 0.4152], ["I", "2i", 0.4024, 0.4644, 0.639]], "relaxed_in": "r²SCAN+rVV10", "starting_structure": "a calculated one from the Materials Project"}, "ground_state": {"method": "r²SCAN+rVV10", "program": "our DFT code", "energy_above_hull_meV_per_atom": 0, "magnetic_order": "none"}, "notes_on_the_results": {"notes": ["Part of La 5d lies far down, among the s bands, which pull its lower mark down to −9.6 eV, and can pull its centre too, which comes out at −3.59 eV, so neither is given as a value.", "Part of C 2p lies far down, among the s bands, which pull its lower mark down to −8.5 eV, and can pull its centre too, which comes out at −4.01 eV, so neither is given as a value.", "Within 1.5 eV of the Fermi level the density of states, per eV and atom and averaged over about 0.1 eV, is highest (5.60) at +1.40 eV. Within 1.5 eV of the Fermi level it is lowest (0.009) at −0.85 eV."]}, "run_times": {"this_property": ["Our DFT code, r²SCAN+rVV10 single point with density of states (29 atoms, 80 k-points, 392-point k-mesh for the density of states): 8.9 min on 16 vCPUs (AMD EPYC)."]}}